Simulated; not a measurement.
{"what": "One Ar atom of 35 eV hits bare Mo(110), along the normal, as an ion from a plasma would", "aimed_at": "a point 0.1 Å from the highest Mo atom", "series": "Other records change one of the energy, the projectile, the angle, the aim and the surface.", "method": "Born–Oppenheimer dynamics on r²SCAN forces from plane-wave PAW DFT in VASP, at a cutoff of 400 eV, with the PAW files Mo_sv_GW and Ar_GW, the Γ point, Gaussian smearing of 0.2 eV and no dipole correction. Our script moved the atoms by velocity Verlet, with a varying time step. The slab was relaxed in r²SCAN, to forces of 0.03 eV/Å, and starts at rest, with no thermal or zero-point motion. The Ar arrives as a neutral atom with 35 eV far from the surface, and stands for an ion that has been neutralised on its way in. The atoms at the slab's back are on weak springs, with friction and a mass of at least 16 daltons, so that they take up the shock as a deep solid would. Atoms over 5.4 Å to the side of the first contact have a weaker friction, which takes up what would have spread sideways, unless the projectile has touched them or they're off their sites. Spin-polarised states are tried as atoms come loose, but only for H and for those with two or more unpaired electrons when free, and not always for fast ones, which can be taken out from 1 Å beyond a bond's length. If a trial's state is lower, and the atom or group that gains the moment is loose, that gets the difference back as motion, having been pulled back by too high a state. Otherwise the difference is lost. Whatever comes clear of the slab is taken out of the cell, and its energy is corrected for the rest of its way by calculating it and the slab apart. The run ends 60 fs after the last atom had 1 eV or was on its way out, or at a limit of time or steps. It goes on for up to 510 fs after the hardest collision while a halogen, or a projectile heavier than He, is driven in and most of the energy is potential, since it may then rebound. If a bond has changed, an atom other than H is over 2 Å from its place, or the slab has gained or lost an atom, it's then relaxed with its back held, which is a sudden quench.", "surface": "The slab was cut from the bulk crystal, with 5 atomic layers. The lowest 2 are held at the bulk's places. For this impact it was repeated sideways, to 2.17 times the area. The cell is Mo₁₃₀, over 182 Å², and 8.8 Å thick. Here only 26 atoms count as its back, and the rest are free.", "known_errors": "This is one trajectory, and no yield or mean. The first collision changes smoothly with the aim and the energy, but what leaves and what damage stays can change wholly with a shift of a few tenths of an Å, as a real surface's vibrations would bring. The surface is undamaged, where one under a plasma is soon disordered. The electrons stay in their ground state, so an ion's neutralisation energy and any heating of the electrons are left out. The usual cells' sizes and frictions were tested with the learned potential NEP89 and a ZBL repulsion, on 780 impacts of Ar at 25 to 75 eV on 13 surfaces, against cells of about 800 to 1,500 atoms, which for the amorphous ones were wider but no deeper. The projectile's fate was the same in 97%, and the energy that it kept differed by a mean 0.4% of the impact's. Where either cell lost an atom off its top, both lost as many in about 70%. The counts of broken bonds differed by 28% of their mean. In r²SCAN this method passed our check against measured scattering and trapping of noble gases on Pt and W, which doesn't test damage or sputtering. For Xe of 4 to 14 eV on Pt(111), the 89 of 96 trajectories that left at the measured angles lost a mean 47% of their energy, against 53% measured at 800 K (Rettner, Barker and Bethune, Phys. Rev. Lett. 67, 2183 (1991), read off a later replot). Their mean error was 11% of the loss, and 34% of its larger changes, of which 94% had the right sign. That met the mark that we had set beforehand. Of He atoms of 8, 15 and 25 eV on W(100), in a narrower cell of 64 atoms with the c(2×2) reconstruction, 0 of 32, 4 of 32, 9 of 32 weren't reflected, which a thin slab and a short run overstate, against 1%, 6%, 20% measured (van Gorkum and Kornelsen, Radiat. Eff. 52, 25 (1980)). That met the mark that we had set beforehand.", "doubts": ["Some of these results are doubtful; see the notes after them."], "depths": "Depths count down from the host's top, which is the highest atom of its own elements in the slab at rest, outside any loose molecule, and are negative above that. Bonds are judged by distance.", "first_atoms_near_the_line_of_flight_in_r²SCAN": [{"atom": "Mo", "depth_Å": 0.0, "off_the_line_by_Å": 0.1, "bonded_to": "10 Mo", "its_shortest_bond_Å": 2.64, "Bader_charge_e": -0.06}, {"atom": "Mo", "depth_Å": 2.12, "off_the_line_by_Å": 1.47, "bonded_to": "14 Mo", "its_shortest_bond_Å": 2.64, "Bader_charge_e": 0.06}, {"atom": "Mo", "depth_Å": 2.12, "off_the_line_by_Å": 1.67, "bonded_to": "14 Mo", "its_shortest_bond_Å": 2.64, "Bader_charge_e": 0.06}, {"atom": "Mo", "depth_Å": 4.37, "off_the_line_by_Å": 0.1, "bonded_to": "14 Mo", "its_shortest_bond_Å": 2.72, "Bader_charge_e": 0.02}], "outcome_in_r²SCAN": "The Ar is reflected, and keeps 8.59 eV (24.5% of its energy). Nothing else leaves within 702 fs. No bond is left broken or new.", "the_trajectory_in_r²SCAN": {"fs": 702, "steps": 163, "the_projectile's_greatest_depth_Å": -1.3, "its_closest_approaches_Å": {"Mo": 1.43}, "what_came_clear": [{"what": "Ar", "through": "the top", "clear_after_fs": 71, "kinetic_energy_far_away_eV": 8.59, "degrees_from_the_normal": 12, "turned_by_degrees": 168, "cost_of_the_rest_of_its_way_when_taken_out_eV": 0.03}], "greatest_kinetic_energy_of_one_of_the_slab's_atoms_eV": {"Mo": {"in_the_trajectory": 23.4, "from_a_head-on_collision_of_two_free_atoms": 29.06}}, "where_the_energy_is_at_the_end_eV": {"the_motion_of_all_that_left": 8.59, "the_motion_of_all_that_stayed": 5.43, "potential_energy": 6.0, "taken_up_by_friction": 15.36, "lost_by_the_total's_error": -0.38}, "some_steps": {"columns": ["fs", "the projectile's depth, Å", "its kinetic energy, eV", "its nearest atom, Å", "the slab's kinetic energy, eV", "the potential energy, eV"], "rows": [[1.0, -4.17, 35.03, "Mo 4.17", 0.0, -0.03], [6.0, -3.52, 35.02, "Mo 3.52", 0.0, -0.03], [11.0, -2.87, 34.91, "Mo 2.87", 0.0, 0.09], [16.0, -2.22, 33.77, "Mo 2.22", 0.0, 1.21], [21.4, -1.58, 20.91, "Mo 1.60", 0.56, 13.44], [25.2, -1.32, 1.99, "Mo 1.43", 7.33, 25.93], [34.5, -1.62, 7.23, "Mo 2.32", 23.07, 4.89], [44.6, -2.23, 8.35, "Mo 3.39", 15.87, 11.08], [54.7, -2.87, 8.59, "Mo 3.82", 16.04, 10.62], [64.8, -3.5, 8.63, "Mo 4.30", 15.18, 11.45], [107.4, null, null, null, 7.2, 19.36], [695.7, null, null, null, 5.34, 6.2]]}}, "the_hardest_collision": {"about": "The step with the greatest force on the projectile, before anything had left. Its potential energy counts from the slab at rest and the projectile far away, and is a single point in each method on r²SCAN's structures. ", "fs": 25.2, "depth_Å": -1.32, "nearest_atom": "Mo", "distance_Å": 1.43, "r²SCAN_force_eV_per_Å": 92.9, "the_projectile's_kinetic_energy_eV": 1.99, "potential_energy_eV": {"r²SCAN": 25.92, "r²SCAN+rVV10": 25.73, "PBEsol": 24.85, "RPBE": 26.43}, "the_methods'_spread": "1.58 eV, which is 5% of the impact's energy"}, "starting_structure": {"about": "36 atoms at and beneath the first contact, relaxed in r²SCAN. All places are in Cartesian Å, with x and y from the aim, and z from the host's top. The line of flight crosses x = y = 0 at z = 0.00.", "cell": [[8.532, -10.725, 0.0], [13.745, 4.022, 0.0], [0.0, 0.0, 22.8]], "atoms": ["Mo -0.09 -0.03 0.00", "Mo 2.28 -1.37 0.00", "Mo 0.38 2.65 0.00", "Mo -0.57 -2.71 0.00", "Mo -2.46 1.31 0.00", "Mo 2.75 1.31 0.00", "Mo -2.94 -1.37 0.00", "Mo 1.80 -4.06 0.00", "Mo -1.99 3.99 0.00", "Mo 5.12 -0.03 0.00", "Mo 3.22 3.99 0.00", "Mo -3.41 -4.06 0.00", "Mo -5.31 -0.03 0.00", "Mo 4.65 -2.72 0.00", "Mo 0.85 5.33 0.00", "Mo 1.33 0.64 -2.12", "Mo -1.52 -0.70 -2.12", "Mo 0.85 -2.04 -2.12", "Mo -1.04 1.98 -2.12", "Mo 3.70 -0.70 -2.12", "Mo 1.80 3.32 -2.12", "Mo -1.99 -3.39 -2.12", "Mo -3.89 0.64 -2.12", "Mo 4.17 1.98 -2.12", "Mo 3.22 -3.39 -2.12", "Mo -0.57 4.66 -2.12", "Mo 0.38 -4.73 -2.12", "Mo -3.41 3.32 -2.12", "Mo -4.36 -2.04 -2.12", "Mo -0.09 -0.03 -4.37", "Mo 2.28 -1.37 -4.37", "Mo 0.38 2.65 -4.37", "Mo -0.57 -2.71 -4.37", "Mo -2.46 1.31 -4.37", "Mo 2.75 1.31 -4.37", "Mo -2.94 -1.37 -4.37"]}, "notes_on_the_results": {"doubts": ["The run reached its limit of time at 702 fs, so more might yet have happened."]}, "run_times": ["r²SCAN relaxation in VASP, 2 runs (130 atoms): 4,029 to 4,378 s each on 32 vCPUs (AMD EPYC).", "single points of a free atom or molecule in VASP, in several spin states (r²SCAN) (1 atoms): 32 s on 16 vCPUs (AMD EPYC).", "a leg of a r²SCAN trajectory in VASP, 5 runs (131 atoms): 3,561 to 12,277 s each on 32 vCPUs (AMD EPYC, Intel Xeon).", "single points in VASP (r²SCAN, r²SCAN+rVV10, PBEsol, RPBE), 2 runs (130 to 131 atoms): 2,319 to 2,795 s each on 32 vCPUs (AMD EPYC).", "single points of a free atom or molecule in VASP, in several spin states (r²SCAN, r²SCAN+rVV10, PBEsol, RPBE) (1 atoms): 54 s on 16 vCPUs (AMD EPYC).", "r²SCAN single point in VASP, with Bader's charges by critic2 (130 atoms): 1,314 s on 32 vCPUs (AMD EPYC)."]}